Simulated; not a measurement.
{"formula": "La2MnIr3Ge4", "space_group": "P-4m2", "property": "altermagnetism and spin splitting", "method": {"name": "r²SCAN", "program": "dft", "known_error": "Its classing of a given order agreed with a second analysis for all 137 antiferromagnets in our tests, so it is as sure as the calculated order and structure."}, "notes": ["In the calculated order, spins are opposed in half of the Mn–Mn pairs at 4.29 Å and in all at 6.06 Å. The real crystal's pattern can be another.", "The values leave out spin–orbit coupling.", "The remaining notes are on the crystal's structure and ground state.", "r²SCAN can give a metal moments that are too large, or that the real one lacks, and can choose the wrong order."], "values": {"is_altermagnet": false, "largest_spin_moment_within_a_sphere_μB": 3.69}, "structure": {"cell": {"a": 4.285, "c": 10.347}, "sites": [["La", "2g", 0, 0.5, 0.2577], ["Mn", "1a", 0, 0, 0], ["Ir", "1b", 0.5, 0.5, 0], ["Ir", "2g", 0, 0.5, 0.6228], ["Ge", "1c", 0.5, 0.5, 0.5], ["Ge", "1d", 0, 0, 0.5], ["Ge", "2g", 0, 0.5, 0.8634]], "relaxed_in": "r²SCAN", "starting_structure": "a calculated one from the Alexandria database"}, "ground_state": {"method": "r²SCAN", "program": "dft", "energy_above_hull_meV_per_atom": 30, "magnetic_order": "antiferromagnetic"}, "notes_on_the_results": {"notes": ["It isn't an altermagnet, since a translation takes one spin's atoms to the other's, which makes the two spins' bands the same at every k-point. None of the orders that were searched is one."]}}